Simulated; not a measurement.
{"formula": "MnZn5", "space_group": "Cm", "property": "electric field gradients and quadrupole couplings", "method": {"name": "r²SCAN", "program": "dft", "known_error": "In our tests on 74 crystals, none a known magnet or with a U, 83 quadrupole couplings lay typically 10% from the measured ones, but small ones can be far off, and in four salts with nearly degenerate d orbitals Fe's Mössbauer splittings were mostly 1.6 to 3 times too large."}, "notes": ["The gradients are for atoms at rest. Vzz is the tensor's principal value of largest size. A coupling is the size of eQVzz/h, for the isotope's tabulated quadrupole moment Q (Stone, IAEA, INDC(NDS)-0833, 2021). A site's number counts its element's sites in the structure's order.", "The gradients are those of the magnetic state, whose order, uneven filling of the orbitals or slight distortion can give a site a gradient or an asymmetry that the structure's symmetry forbids. Where it makes a site's atoms differ, the largest is given. An NQR line leaves out the hyperfine field of that order, which would split it.", "The remaining notes are on the crystal's structure and ground state.", "A non-collinear magnetic order, of which none was calculated, may be lower.", "r²SCAN can give a metal moments that are too large, or that the real one lacks, and can choose the wrong order."], "caution": "Some of these results are doubtful; see the notes after them.", "values": {"sites": {"Mn": {"Vzz_1e21_V_per_m2": -2.83, "asymmetry": 0.66, "Vzz_axis": "along b (towards a neighbouring Mn)", "isotope": "55Mn", "quadrupole_coupling_size_MHz": 22.6, "highest_NQR_line_MHz": 6.33}, "Zn1": {"Vzz_1e21_V_per_m2": -1.14, "asymmetry": 0.64, "isotope": "67Zn", "quadrupole_coupling_size_MHz": 3.35, "highest_NQR_line_MHz": 0.941}, "Zn2": {"Vzz_1e21_V_per_m2": -2.35, "asymmetry": 0.89, "isotope": "67Zn", "quadrupole_coupling_size_MHz": 6.93, "highest_NQR_line_MHz": 1.87}, "Zn3": {"Vzz_1e21_V_per_m2": -2.21, "asymmetry": 0.92, "isotope": "67Zn", "quadrupole_coupling_size_MHz": 6.52, "highest_NQR_line_MHz": 1.75}, "Zn4": {"Vzz_1e21_V_per_m2": -2.57, "asymmetry": 0.75, "isotope": "67Zn", "quadrupole_coupling_size_MHz": 7.58, "highest_NQR_line_MHz": 2.09}, "Zn5": {"Vzz_1e21_V_per_m2": -3.5, "asymmetry": 0.29, "isotope": "67Zn", "quadrupole_coupling_size_MHz": 10.3, "highest_NQR_line_MHz": 3.05}}}, "structure": {"cell": {"a": 9.989, "b": 2.738, "c": 6.416, "beta": 105.42}, "sites": [["Mn", "2a", 0, 0, 0], ["Zn", "2a", 0.0514, 0, 0.6093], ["Zn", "2a", 0.3313, 0, 0.6632], ["Zn", "2a", 0.3868, 0, 0.2682], ["Zn", "2a", 0.6653, 0, 0.3321], ["Zn", "2a", 0.7196, 0, 0.9401]], "relaxed_in": "r²SCAN", "starting_structure": "a calculated one from the Alexandria database"}, "ground_state": {"method": "r²SCAN", "program": "dft", "energy_above_hull_meV_per_atom": 33, "magnetic_order": "antiferromagnetic"}, "notes_on_the_results": {"notes": ["By Löwdin's projections, Mn's d orbitals hold 5.82 electrons, and dxy + dx²−y² − (dxz + dyz)/2 − dz² is −0.09, with z along the axis of Vzz. These counts move charge from anions to cations, so they compare only between sites with like neighbours, and to about 0.03 electron. A positive imbalance makes Vzz more positive, but uneven p orbitals, which aren't counted, often outweigh it.", "At Zn1, Zn2, Zn3, Zn4 and Zn5, a coarser mesh of k-points may change the gradient by up to a quarter, or by 0.04 × 10²¹ V/m² where it is small.", "Where the asymmetry is near 1, Vzz's sign and axis say little.", "The remaining notes are on the crystal's structure and ground state.", "Another structure of this formula, one from Alexandria in space group Cmmm, lies 21 meV per atom below the crystal."]}, "run_times": {"this_property": ["r²SCAN single point with electric field gradients, 2 runs (12 atoms, spin-polarised): 76 s (504 k-points) and 2.5 min (1,120 k-points) on 16 vCPUs (AMD EPYC).", "r²SCAN single point (12 atoms, 560 k-points, spin-polarised): 2.0 min on 16 vCPUs (AMD EPYC).", "Together these used 93 vCPU-minutes."]}}